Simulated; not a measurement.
{"material": "amorphous Ta₀.₆Hf₀.₄O₂.₃ on monolayer WS₂", "family": "amorphous insulators on monolayer channels", "design": {"channel": "WS2", "host": "Ta", "guest": "Hf", "share": 0.4, "nitrogen": 0}, "what": "one cell of amorphous Ta₀.₆Hf₀.₄O₂.₃", "formula": "Hf12Ta18O69", "method": "Quenched from the melt with the learned potential PET-MAD, which also gave the vibrations, and relaxed with its cell in r²SCAN (our DFT code). The gap with vibrations is from one snapshot, so its difference from the gap at rest is noisy. A gap is at Γ. It passes over one filled level for every 20 anions, and up to as many empty ones that are spread over fewer than ten atoms. The optical permittivity is from r²SCAN in VASP.", "check_against_measurements": {"summary": "This method failed its check, against 20 barriers for holes by photoemission on MoS₂ and WS₂ of one or more layers. A change of insulator was 1.31 eV off (root mean square), where 0.5 was allowed and predicting no change gives 1.28. The values were 1.0 eV off, and the worst, one each of TiO₂ and ZnO, 2.5 eV. Three changes of channel on silica were 0.95 eV off, against 0.57. Six conduction edges by internal photoemission were from 0.4 eV too low to 1.4 eV too high. These figures are from before hydrogen was tethered to the anions in the melt. The channel's gap, which the barrier for electrons subtracts, is unchecked, as are the density, the permittivity and the bonds.", "properties": {}}, "caveats": ["By our own rule, a cell is partly crystallised if its cations' strongest Bragg peak is over half a perfect crystal's. Glassy ones have 0.15 to 0.4 of it, and some lie between.", "The hybrid's gaps of these glasses can miss those of real films by about 2 eV either way. Silica's is 9.9 eV against a measured 8.9 (Afanas'ev and Stesmans, 2000)."], "quench_ps": 13.8, "partly_crystallised": false, "density_g_cm3": 7.54, "optical_permittivity_zz": 4.022, "gap_ev": {"r2scan": 3.964, "hse06": 5.011, "dielectric_dependent_pbe0": 5.767, "dielectric_dependent_pbe0_with_vibrations": 5.575}, "cations": {"Hf": {"anions_around": 6.0, "median_bond_angstrom": 2.105}, "Ta": {"anions_around": 5.778, "median_bond_angstrom": 1.976}}, "largest_force_left_ev_angstrom": 0.039, "structure_from_learned_potential": {"lattice_angstrom": [[11.305, 0.0, 0.0], [0.0, 11.305, 0.0], [0.0, 0.0, 11.305]], "sites_fractional": [["O", 0.0083, 0.5497, 0.6259], ["O", 0.4676, 0.393, 0.1887], ["O", 0.9019, 0.9089, 0.5715], ["Hf", 0.3791, 0.507, 0.2868], ["Hf", 0.6664, 0.6369, 0.3532], ["O", 0.1342, 0.5686, 0.0248], ["Ta", 0.0373, 0.4173, 0.2615], ["Hf", 0.6284, 0.1147, 0.3398], ["O", 0.5253, 0.1632, 0.1938], ["O", 0.2764, 0.2185, 0.1612], ["Ta", 0.8923, 0.0083, 0.9634], ["O", 0.9914, 0.7539, 0.7476], ["O", 0.7198, 0.7684, 0.9543], ["Hf", 0.888, 0.5021, 0.5033], ["O", 0.5224, 0.3, 0.9412], ["O", 0.2232, 0.1975, 0.4207], ["O", 0.3308, 0.6546, 0.1864], ["O", 0.2569, 0.5795, 0.5796], ["O", 0.5627, 0.0648, 0.8173], ["O", 0.6613, 0.2833, 0.7384], ["Ta", 0.1014, 0.2465, 0.5395], ["Ta", 0.2055, 0.0911, 0.8037], ["O", 0.6147, 0.2478, 0.4467], ["O", 0.8645, 0.1373, 0.8655], ["O", 0.018, 0.2429, 0.2548], ["O", 0.832, 0.6664, 0.4712], ["O", 0.948, 0.9186, 0.3304], ["O", 0.7994, 0.749, 0.2535], ["Ta", 0.471, 0.0095, 0.1255], ["O", 0.5252, 0.5177, 0.6092], ["Ta", 0.5111, 0.218, 0.798], ["O", 0.0139, 0.3599, 0.4442], ["Hf", 0.6029, 0.8843, 0.8562], ["O", 0.5142, 0.7452, 0.8085], ["Hf", 0.6326, 0.3705, 0.5654], ["Ta", 0.1197, 0.1843, 0.1125], ["Ta", 0.355, 0.4333, 0.5991], ["O", 0.7992, 0.1245, 0.2953], ["O", 0.8633, 0.3655, 0.8791], ["Ta", 0.7627, 0.9725, 0.6228], ["O", 0.9937, 0.2543, 0.6735], ["O", 0.7357, 0.6798, 0.7183], ["Ta", 0.2738, 0.0542, 0.3532], ["Ta", 0.841, 0.7317, 0.8326], ["Hf", 0.0782, 0.941, 0.5808], ["Ta", 0.126, 0.6641, 0.6325], ["O", 0.0837, 0.3412, 0.0786], ["O", 0.7836, 0.914, 0.794], ["O", 0.7934, 0.1264, 0.6457], ["O", 0.9687, 0.0762, 0.0987], ["O", 0.6219, 0.758, 0.4727], ["O", 0.5, 0.5868, 0.3719], ["O", 0.8077, 0.3852, 0.6195], ["O", 0.7561, 0.9763, 0.0378], ["O", 0.1324, 0.0582, 0.2439], ["O", 0.6742, 0.998, 0.4751], ["Ta", 0.1869, 0.6926, 0.1222], ["Hf", 0.5564, 0.6904, 0.6498], ["O", 0.3396, 0.9661, 0.2103], ["O", 0.4402, 0.0386, 0.4098], ["Ta", 0.2359, 0.4984, 0.8875], ["O", 0.1848, 0.8302, 0.6762], ["O", 0.715, 0.4769, 0.4339], ["O", 0.1356, 0.1457, 0.9472], ["O", 0.2083, 0.9469, 0.4503], ["O", 0.2145, 0.3401, 0.6165], ["O", 0.3634, 0.4112, 0.438], ["O", 0.4218, 0.7827, 0.579], ["O", 0.2656, 0.9485, 0.8482], ["O", 0.9777, 0.5519, 0.3515], ["O", 0.1061, 0.4159, 0.8498], ["O", 0.0089, 0.1028, 0.4666], ["O", 0.6038, 0.8966, 0.6597], ["O", 0.9243, 0.4707, 0.149], ["O", 0.3167, 0.3995, 0.0011], ["O", 0.4114, 0.1144, 0.0115], ["O", 0.1939, 0.8074, 0.0037], ["Hf", 0.9727, 0.4584, 0.9789], ["Ta", 0.4163, 0.2836, 0.077], ["O", 0.17, 0.0998, 0.6341], ["O", 0.0776, 0.7335, 0.2313], ["O", 0.3403, 0.1872, 0.7936], ["O", 0.3495, 0.4784, 0.7727], ["Ta", 0.843, 0.2658, 0.7493], ["O", 0.6006, 0.948, 0.2344], ["Ta", 0.9576, 0.0771, 0.3064], ["Hf", 0.5159, 0.8965, 0.4961], ["O", 0.0686, 0.7591, 0.5017], ["Hf", 0.6824, 0.813, 0.1321], ["O", 0.1896, 0.4731, 0.2586], ["O", 0.9696, 0.8546, 0.9435], ["O", 0.8983, 0.6057, 0.9194], ["O", 0.0553, 0.982, 0.7775], ["Hf", 0.9474, 0.7403, 0.3566], ["O", 0.4669, 0.3014, 0.6428], ["O", 0.6005, 0.6778, 0.1889], ["O", 0.1832, 0.6577, 0.8127], ["Ta", 0.1244, 0.8315, 0.8464], ["O", 0.5278, 0.8892, 0.0219]]}, "structure_after_r2scan": {"lattice_angstrom": [[11.202, 0.091, -0.347], [0.091, 11.523, 0.237], [-0.347, 0.237, 11.111]], "sites_fractional": [["O", 0.0231, 0.5566, 0.6327], ["O", 0.4799, 0.3641, 0.2051], ["O", 0.9075, 0.9159, 0.5885], ["Hf", 0.3942, 0.4945, 0.2797], ["Hf", 0.6829, 0.6311, 0.348], ["O", 0.1244, 0.567, 0.0151], ["Ta", 0.0377, 0.4186, 0.2627], ["Hf", 0.6299, 0.1377, 0.3446], ["O", 0.5387, 0.1451, 0.1766], ["O", 0.2833, 0.2124, 0.1852], ["Ta", 0.8893, 0.0005, 0.9648], ["O", 0.9909, 0.7388, 0.7703], ["O", 0.7017, 0.7686, 0.946], ["Hf", 0.9033, 0.4971, 0.5089], ["O", 0.516, 0.286, 0.9411], ["O", 0.2249, 0.1983, 0.4368], ["O", 0.3465, 0.6442, 0.1802], ["O", 0.2639, 0.5947, 0.5919], ["O", 0.5572, 0.0667, 0.803], ["O", 0.6599, 0.287, 0.7374], ["Ta", 0.1022, 0.2404, 0.5508], ["Ta", 0.2073, 0.0867, 0.8197], ["O", 0.6217, 0.2648, 0.4471], ["O", 0.8385, 0.1307, 0.8714], ["O", 0.0136, 0.2441, 0.2543], ["O", 0.8474, 0.6607, 0.4682], ["O", 0.9704, 0.9234, 0.3522], ["O", 0.8042, 0.7605, 0.2493], ["Ta", 0.4618, 0.0008, 0.1223], ["O", 0.5195, 0.525, 0.6109], ["Ta", 0.5067, 0.2196, 0.7884], ["O", 0.0133, 0.3568, 0.4458], ["Hf", 0.5887, 0.886, 0.8357], ["O", 0.4938, 0.7584, 0.7805], ["Hf", 0.633, 0.3866, 0.5653], ["Ta", 0.1221, 0.1904, 0.1161], ["Ta", 0.3488, 0.4433, 0.6018], ["O", 0.7958, 0.1276, 0.2821], ["O", 0.8748, 0.3464, 0.8872], ["Ta", 0.7625, 0.977, 0.6223], ["O", 0.9913, 0.2499, 0.6789], ["O", 0.7252, 0.6961, 0.7116], ["Ta", 0.2841, 0.074, 0.3508], ["Ta", 0.8315, 0.7297, 0.8391], ["Hf", 0.078, 0.941, 0.5397], ["Ta", 0.1318, 0.6747, 0.647], ["O", 0.0914, 0.3495, 0.0902], ["O", 0.7759, 0.9188, 0.7965], ["O", 0.7868, 0.1302, 0.64], ["O", 0.9726, 0.0797, 0.0965], ["O", 0.6338, 0.7496, 0.4595], ["O", 0.5226, 0.56, 0.3687], ["O", 0.8092, 0.3966, 0.6331], ["O", 0.7657, 0.9615, 0.0555], ["O", 0.1338, 0.0645, 0.2482], ["O", 0.6863, 0.0028, 0.457], ["Ta", 0.1866, 0.6654, 0.1365], ["Hf", 0.5454, 0.7017, 0.6273], ["O", 0.3375, 0.9649, 0.2155], ["O", 0.4581, 0.0654, 0.3958], ["Ta", 0.2365, 0.4969, 0.8893], ["O", 0.1518, 0.8473, 0.6894], ["O", 0.7322, 0.4741, 0.433], ["O", 0.1496, 0.1691, 0.9533], ["O", 0.2325, 0.9607, 0.4512], ["O", 0.2114, 0.3445, 0.6173], ["O", 0.3436, 0.4285, 0.4355], ["O", 0.4249, 0.7936, 0.522], ["O", 0.2641, 0.9422, 0.862], ["O", 0.9826, 0.5509, 0.3494], ["O", 0.1038, 0.42, 0.8474], ["O", 0.0075, 0.1104, 0.46], ["O", 0.6022, 0.9002, 0.6331], ["O", 0.9188, 0.4663, 0.1473], ["O", 0.3195, 0.4, 0.0184], ["O", 0.3844, 0.1135, 0.0145], ["O", 0.1842, 0.7893, 0.017], ["Hf", 0.9728, 0.4569, 0.975], ["Ta", 0.4194, 0.273, 0.0799], ["O", 0.1483, 0.0849, 0.6506], ["O", 0.0887, 0.732, 0.2398], ["O", 0.3378, 0.1802, 0.7826], ["O", 0.3492, 0.458, 0.7819], ["Ta", 0.8407, 0.26, 0.7515], ["O", 0.5788, 0.9145, 0.246], ["Ta", 0.9553, 0.0813, 0.2956], ["Hf", 0.5328, 0.8948, 0.4404], ["O", 0.078, 0.7636, 0.4996], ["Hf", 0.6726, 0.8082, 0.1233], ["O", 0.1838, 0.4977, 0.2436], ["O", 0.9484, 0.8347, 0.9548], ["O", 0.8676, 0.5902, 0.919], ["O", 0.0456, 0.9952, 0.8533], ["Hf", 0.9558, 0.7398, 0.3519], ["O", 0.4636, 0.3086, 0.6322], ["O", 0.6138, 0.6611, 0.1776], ["O", 0.2054, 0.6559, 0.8165], ["Ta", 0.107, 0.8367, 0.8651], ["O", 0.5224, 0.8977, 0.009]]}, "run_times": ["r²SCAN and HSE06 on the channel in our DFT code, 2 runs (3 to 12 atoms): 22 to 28 s each on 16 vCPUs (AMD EPYC, Intel Xeon).", "melt, quench and vibrations of the glass with PET-MAD, 6 runs (99 atoms): 2,014 to 2,420 s each on 4 vCPUs (AMD EPYC).", "r²SCAN relaxation of the glass in our DFT code, 6 runs (99 atoms): 110 to 450 s each on 16 vCPUs (AMD EPYC, Intel Xeon).", "levels of the glass in our DFT code, once with HSE06 and twice with dielectric-dependent PBE0, 6 runs (99 atoms): 310 to 580 s each on 16 vCPUs (AMD EPYC, Intel Xeon).", "melt and quench of the film with PET-MAD, 16 runs (121 atoms): 1,759 to 2,041 s each on 4 vCPUs (AMD EPYC).", "relaxation of the sheet on the film with PET-MAD and D3, 16 runs (157 atoms): 430 to 992 s each on 4 vCPUs (AMD EPYC).", "r²SCAN+rVV10 relaxation of the stack in our DFT code, 16 runs (157 atoms): 80 to 158 s each on 16 vCPUs (AMD EPYC, Intel Xeon)."]}